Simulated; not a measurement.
{"formula": "Zr3O", "space_group": "R32", "property": "core-level shift in X-ray photoemission", "of": {"line": "Zr 3d", "reference": "zirconium, in space group 194"}, "method": {"name": "r²SCAN without spin–orbit coupling, with a core electron lifted to the Fermi level on one atom in a supercell of 64 atoms, and the valence electrons relaxed (ΔSCF). Our own script subtracts the reference crystal's result", "program": "VASP 6.6.1", "known_error": "In our tests on 43 lines of metals it missed the measured shifts by 0.3 eV on average, and Pd's and Pt's in intermetallics were about 0.6 too high."}, "notes": ["The sites of Zr are numbered as the structure lists them, and a value without a site is the mean over its atoms.", "A positive shift is a higher binding energy than the reference's. The initial-state part is from the level's depth in the ground state, and the screening part is positive where the hole is screened less well than in the reference. Satellites, vibrations and surfaces are left out.", "The level's depth is from the crystal's own cell, and the screening part from two runs of the supercell with the same settings, with the hole and without. There the hole's atom is a species of its own, and the others may have softer PAW files.", "The reference was calculated at its measured structure."], "values": {"binding_energy_from_the_fermi_level_eV": 179.01, "binding_energy_shift_eV": 0.21, "initial_state_part_eV": 0.13, "screening_part_eV": 0.07, "binding_energy_from_the_fermi_level_by_site_eV": {"Zr1": 179.01, "Zr2": 179.0, "Zr3": 179.01}, "binding_energy_shift_by_site_eV": {"Zr1": 0.21, "Zr2": 0.2, "Zr3": 0.21}, "initial_state_part_by_site_eV": {"Zr1": 0.14, "Zr2": 0.12, "Zr3": 0.14}, "screening_part_by_site_eV": {"Zr1": 0.07, "Zr2": 0.08, "Zr3": 0.07}, "counted_from": "the Fermi level", "reference_counted_from": "the Fermi level"}, "structure": {"cell": {"a": 5.654, "c": 31.167}, "sites": [["Zr", "9d", 0.3402, 0, 0], ["Zr", "9e", 0.3426, 0, 0.5], ["Zr", "18f", 0.0011, 0.6592, 0.0836], ["O", "6c", 0, 0, 0.2085], ["O", "6c", 0, 0, 0.3748]], "relaxed_in": "r²SCAN", "starting_structure": "a calculated one from the Materials Project"}, "ground_state": {"method": "r²SCAN", "program": "our DFT code", "energy_above_hull_meV_per_atom": 0, "magnetic_order": "none"}, "run_times": {"this_property": ["VASP, r²SCAN ground state with its core levels, 2 runs: 45 s (2 atoms, 5,733 k-points) and 6.2 min (16 atoms, 392 k-points) on 16 vCPUs (AMD EPYC).", "VASP, r²SCAN ΔSCF core-level binding energy from a ground state and a core-hole run, 4 runs: from 9.2 min (36 atoms, 48 k-points) to 37 min (64 atoms, 25 k-points) on 16 vCPUs (AMD EPYC), summing to 98 min.", "Together these used 28 vCPU-hours.", "Its runs, timed or not, include those on its reference."]}}